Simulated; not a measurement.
{"formula": "NaNiCo2F8", "space_group": "Cmmm", "property": "Bader charges", "method": {"name": "r²SCAN+U (U = 2.4 eV on Ni and 2.3 eV on Co), with Bader's analysis of the density", "program": "our DFT code", "known_error": "In our tests on over 100 crystals, our DFT code's and VASP's mean charges of an element differed by 0.01 e in the median, and by about 0.3 e at most, in perchlorates, where our DFT code's match a calculation with all the electrons."}, "notes": ["A Bader charge is not an oxidation state: in a salt it's usually smaller, and in an alloy it also counts how the atoms share the space.", "Our own script averages the atoms' charges, and gives any maximum of the density on a bond between two like atoms of a non-metal or metalloid to those atoms.", "The remaining notes are on the crystal's structure and ground state.", "In our tests on five chlorides and bromides, the gap in r²SCAN with a U was up to 1.5 eV too narrow. We have tested no fluoride, whose gap may be several eV too narrow.", "r²SCAN+U can choose the wrong magnetic order, or give one to a crystal that really has none."], "structure": {"cell": {"a": 6.574, "b": 6.752, "c": 6.318}, "sites": [["Na", "2a", 0, 0, 0], ["Ni", "2d", 0, 0, 0.5], ["Co", "4l", 0, 0.5, 0.251], ["F", "4i", 0, 0.3224, 0], ["F", "4j", 0, 0.3045, 0.5], ["F", "8o", 0.2098, 0, 0.2728]], "relaxed_in": "r²SCAN+U (U = 2.4 eV on Ni and 2.3 eV on Co)", "starting_structure": "a calculated one from the Alexandria database"}, "values": {"mean_charges_e": {"Na": 0.9, "Ni": 1.53, "Co": 1.8, "F": -0.75}, "mean_basin_volumes_Å3": {"Na": 7.3, "Ni": 8.8, "Co": 8.4, "F": 13.4}}, "ground_state": {"method": "r²SCAN+U", "program": "our DFT code", "energy_above_hull_meV_per_atom": 28, "magnetic_order": "ferrimagnetic"}, "run_times": {"this_property": ["Our DFT code, r²SCAN+U single point with Bader charges (12 atoms, 640 k-points, spin-polarised): 60 s on 16 vCPUs (Intel Xeon)."]}}